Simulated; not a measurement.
{"material": "amorphous Hf₀.₇Si₀.₃O₂ on monolayer MoTe₂", "family": "amorphous insulators on monolayer channels", "design": {"channel": "MoTe2", "host": "Hf", "guest": "Si", "share": 0.3, "nitrogen": 0}, "what": "one periodic stack of amorphous Hf₀.₇Si₀.₃O₂ and monolayer MoTe₂, with two interfaces", "formula": "Hf33Mo12H8O98Si14Te24", "method": "A stack is periodic, with one perfect trigonal prismatic sheet of 12 formula units between the two faces of a film of the insulator. The film was melted and quenched alone by the learned potential PET-MAD, with every mass set to 25 u, and four hydrogens on each face, which extra anions balance (two H₂O in an oxide). Restraints kept it within 21 Å, the anions apart, and each hydrogen on an anion near its face. That potential, with D3's dispersion, laid the sheet on the film and set the stack's height. Then r²SCAN+rVV10 relaxed its atoms for up to about eight steps at Γ, and r²SCAN at one other k-point lined up the sheet and the film's middle by the potentials at their atoms. The insulator's edges are medians over 6 cells of the glass alone, which PET-MAD quenched and r²SCAN relaxed. They are from PBE0 with 1/ε∞ of exact exchange, in one snapshot of PET-MAD's zero-point and 300 K vibrations. The sheet is cut from the 2H crystal, as r²SCAN+rVV10 relaxes that. Its edges are the free sheet's in HSE06, each moved as spin–orbit coupling moves r²SCAN's. The code is our DFT code, but for the crystal, the spin–orbit shifts and the glass's ε∞, which are VASP's.", "check_against_measurements": {"summary": "This method failed its check, against 20 barriers for holes by photoemission on MoS₂ and WS₂ of one or more layers. A change of insulator was 1.31 eV off (root mean square), where 0.5 was allowed and predicting no change gives 1.28. The values were 1.0 eV off, and the worst, one each of TiO₂ and ZnO, 2.5 eV. Three changes of channel on silica were 0.95 eV off, against 0.57. Six conduction edges by internal photoemission were from 0.4 eV too low to 1.4 eV too high. These figures are from before hydrogen was tethered to the anions in the melt. The channel's gap, which the barrier for electrons subtracts, is unchecked, as are the density, the permittivity and the bonds.", "properties": {}}, "caveats": ["The barriers rest on the dipoles of the film's faces, which the potential and the assumed amount of hydrogen set, and the standard errors leave that out. The potential feels no long-range field, and nothing keeps a film unpolarised. So a stack's barriers are for the film's middle, between faces whose own can differ by 2 eV. An insulator that is grown on a sheet may meet it quite differently, and its screening of the sheet's gap isn't included.", "A stack has a gap if r²SCAN gives it over 0.3 eV at its one k-point. The others are averaged in, and the mean is unsound if they are the majority.", "By our own rule, a cell is partly crystallised if its cations' strongest Bragg peak is over half a perfect crystal's. Glassy ones have 0.15 to 0.4 of it, and some lie between.", "The hybrid's gaps of these glasses can miss those of real films by about 2 eV either way. Silica's is 9.9 eV against a measured 8.9 (Afanas'ev and Stesmans, 2000).", "The quick quench leaves defects in some films, such as molecules of water, or silicon with under four anions."], "this_stack": {"electron_barrier_ev": 1.306, "hole_barrier_ev": 4.221, "r2scan_gap_at_one_k_point_ev": 1.521}, "mean_of_all_stacks": {"electron_barrier_ev": 1.743, "hole_barrier_ev": 3.784, "percent_with_a_gap": 100.0}, "partly_crystallised": false, "strongest_bragg_peak_of_the_cations": 0.159, "closest_pair_across_without_hydrogen": {"atoms": "Te–O", "angstrom": 3.19}, "hydrogens_on_no_anion": 0, "oxygens_with_two_or_more_hydrogens": 0, "silicons_with_under_four_anions": 0, "quench_ps": 13.8, "structure_from_learned_potential": {"lattice_angstrom": [[12.271, 0.0, 0.0], [-6.135, 10.627, 0.0], [0.0, 0.0, 26.88]], "sites_fractional": [["Mo", 0.1448, 0.6557, 0.0731], ["Te", 0.8106, 0.319, 0.0077], ["Te", 0.8125, 0.3196, 0.1419], ["Mo", 0.3112, 0.9871, 0.0748], ["Te", 0.9762, 0.653, 0.0072], ["Te", 0.9783, 0.6528, 0.141], ["Mo", 0.1443, 0.1531, 0.0744], ["Te", 0.8104, 0.8188, 0.0074], ["Te", 0.8096, 0.8194, 0.1418], ["Mo", 0.3123, 0.4861, 0.0734], ["Te", 0.9775, 0.1521, 0.0074], ["Te", 0.9763, 0.1513, 0.1404], ["Mo", 0.4782, 0.8203, 0.0743], ["Te", 0.1444, 0.4866, 0.0068], ["Te", 0.1468, 0.4905, 0.1385], ["Mo", 0.4773, 0.3197, 0.0747], ["Te", 0.1415, 0.9835, 0.0089], ["Te", 0.1435, 0.9864, 0.1413], ["Mo", 0.6443, 0.6528, 0.0745], ["Te", 0.3112, 0.3183, 0.007], ["Te", 0.3098, 0.3197, 0.1414], ["Mo", 0.8102, 0.9855, 0.0741], ["Te", 0.4789, 0.6537, 0.0073], ["Te", 0.4773, 0.6525, 0.141], ["Mo", 0.6453, 0.1536, 0.0752], ["Te", 0.3124, 0.822, 0.0071], ["Te", 0.3112, 0.82, 0.1409], ["Mo", 0.8111, 0.4858, 0.0746], ["Te", 0.4789, 0.153, 0.0083], ["Te", 0.4776, 0.1537, 0.142], ["Mo", 0.9756, 0.8185, 0.0749], ["Te", 0.6442, 0.4858, 0.0078], ["Te", 0.6442, 0.486, 0.1414], ["Mo", 0.9774, 0.3192, 0.0739], ["Te", 0.6445, 0.9871, 0.0077], ["Te", 0.6452, 0.9864, 0.1417], ["O", 0.8361, 0.204, 0.7954], ["O", 0.0846, 0.1236, 0.5949], ["Hf", 0.4041, 0.2626, 0.762], ["Hf", 0.9897, 0.237, 0.2899], ["O", 0.4781, 0.6868, 0.59], ["O", 0.9349, 0.7447, 0.4637], ["O", 0.6219, 0.3964, 0.6997], ["O", 0.2348, 0.3367, 0.6348], ["Hf", 0.8162, 0.2856, 0.3715], ["O", 0.6321, 0.0979, 0.4784], ["Hf", 0.6163, 0.5455, 0.7243], ["Hf", 0.73, 0.0423, 0.7659], ["O", 0.1935, 0.9989, 0.6416], ["O", 0.1977, 0.5024, 0.597], ["Si", 0.938, 0.4149, 0.4962], ["O", 0.7139, 0.2761, 0.6531], ["O", 0.4641, 0.0727, 0.5346], ["O", 0.2035, 0.1006, 0.7381], ["O", 0.2263, 0.3185, 0.521], ["O", 0.2457, 0.8435, 0.3545], ["O", 0.3083, 0.6624, 0.6702], ["O", 0.1738, 0.7956, 0.4616], ["Si", 0.8174, 0.8058, 0.774], ["Hf", 0.1657, 0.666, 0.382], ["O", 0.9545, 0.1473, 0.5301], ["Hf", 0.2975, 0.7283, 0.4862], ["O", 0.7712, 0.6423, 0.7784], ["Hf", 0.9473, 0.5328, 0.8041], ["Hf", 0.1637, 0.6396, 0.6188], ["O", 0.7954, 0.6175, 0.674], ["O", 0.3741, 0.2001, 0.5895], ["O", 0.8858, 0.3264, 0.4465], ["O", 0.0776, 0.711, 0.8058], ["O", 0.4527, 0.1397, 0.3055], ["O", 0.6827, 0.6974, 0.4256], ["Si", 0.5587, 0.1383, 0.3394], ["Si", 0.9503, 0.0331, 0.5655], ["Hf", 0.5208, 0.1749, 0.462], ["Si", 0.2568, 0.0752, 0.8499], ["O", 0.5759, 0.0258, 0.7217], ["O", 0.5671, 0.3426, 0.4933], ["O", 0.303, 0.9835, 0.8225], ["O", 0.0055, 0.3253, 0.7266], ["O", 0.0832, 0.7719, 0.6071], ["O", 0.2074, 0.5721, 0.3358], ["Hf", 0.8237, 0.4661, 0.6713], ["O", 0.7458, 0.7856, 0.8284], ["O", 0.8227, 0.3739, 0.5339], ["Hf", 0.4657, 0.0157, 0.7841], ["O", 0.3012, 0.2079, 0.3428], ["O", 0.6592, 0.8037, 0.5226], ["O", 0.1113, 0.9998, 0.8307], ["O", 0.1724, 0.6825, 0.5448], ["O", 0.3869, 0.5309, 0.3038], ["O", 0.869, 0.4737, 0.7403], ["O", 0.3152, 0.4762, 0.3968], ["Hf", 0.6063, 0.518, 0.4341], ["O", 0.8381, 0.1544, 0.2465], ["Hf", 0.3219, 0.0083, 0.5873], ["O", 0.7117, 0.74, 0.6215], ["O", 0.0136, 0.0985, 0.3192], ["O", 0.0586, 0.2233, 0.8024], ["O", 0.9767, 0.5637, 0.4822], ["O", 0.7676, 0.5066, 0.441], ["O", 0.9502, 0.3584, 0.3252], ["O", 0.6426, 0.4097, 0.5981], ["O", 0.3271, 0.8812, 0.7424], ["Hf", 0.6581, 0.0945, 0.6486], ["Hf", 0.0473, 0.7446, 0.5303], ["O", 0.3154, 0.8516, 0.6207], ["O", 0.4587, 0.865, 0.5158], ["O", 0.1766, 0.5682, 0.4415], ["O", 0.1872, 0.9426, 0.5332], ["Hf", 0.2313, 0.4384, 0.4611], ["O", 0.568, 0.4655, 0.3648], ["Hf", 0.4034, 0.8468, 0.6802], ["O", 0.9702, 0.8659, 0.7646], ["O", 0.8497, 0.9759, 0.4503], ["O", 0.992, 0.5308, 0.6426], ["O", 0.6651, 0.6273, 0.2609], ["O", 0.7448, 0.7688, 0.7174], ["O", 0.8072, 0.1163, 0.6942], ["O", 0.3221, 0.2152, 0.8287], ["Si", 0.0785, 0.8534, 0.6526], ["Hf", 0.0459, 0.0692, 0.7739], ["O", 0.3645, 0.7879, 0.4139], ["O", 0.8444, 0.9674, 0.7717], ["Si", 0.8069, 0.7529, 0.6635], ["O", 0.3426, 0.1626, 0.4786], ["O", 0.4999, 0.4413, 0.776], ["O", 0.1072, 0.3159, 0.2337], ["O", 0.037, 0.1411, 0.6988], ["O", 0.5739, 0.8915, 0.6537], ["O", 0.9512, 0.8625, 0.6554], ["O", 0.5086, 0.1877, 0.7715], ["O", 0.9376, 0.9124, 0.5356], ["Hf", 0.1974, 0.167, 0.6601], ["O", 0.9821, 0.6171, 0.3867], ["Si", 0.3775, 0.9093, 0.384], ["Si", 0.5562, 0.0111, 0.5257], ["O", 0.4539, 0.3348, 0.2661], ["O", 0.5985, 0.2215, 0.3929], ["Hf", 0.5139, 0.6142, 0.5274], ["Hf", 0.368, 0.5309, 0.6322], ["Hf", 0.9122, 0.1559, 0.4533], ["Hf", 0.8029, 0.8129, 0.4788], ["Si", 0.9147, 0.6131, 0.4381], ["Hf", 0.6555, 0.8538, 0.5945], ["O", 0.8336, 0.9909, 0.6034], ["O", 0.2841, 0.0761, 0.9088], ["Hf", 0.3854, 0.3112, 0.5269], ["Si", 0.2672, 0.4806, 0.3406], ["O", 0.6683, 0.5954, 0.5111], ["O", 0.0548, 0.3958, 0.5142], ["O", 0.0914, 0.2528, 0.4312], ["O", 0.106, 0.8024, 0.7027], ["Hf", 0.1378, 0.1697, 0.3709], ["Si", 0.3645, 0.1987, 0.2917], ["O", 0.8218, 0.5085, 0.854], ["Hf", 0.7342, 0.4771, 0.5366], ["O", 0.5913, 0.9817, 0.8148], ["Hf", 0.1443, 0.8678, 0.7724], ["O", 0.5057, 0.9906, 0.3534], ["O", 0.838, 0.1461, 0.3856], ["Si", 0.987, 0.2995, 0.7869], ["O", 0.6423, 0.0302, 0.5748], ["Si", 0.9589, 0.2156, 0.6847], ["O", 0.2586, 0.1071, 0.2513], ["O", 0.0264, 0.4289, 0.8155], ["Hf", 0.5307, 0.2736, 0.6435], ["O", 0.8814, 0.6308, 0.5584], ["O", 0.9705, 0.2648, 0.6294], ["Hf", 0.5254, 0.4977, 0.2994], ["Hf", 0.2129, 0.9827, 0.4573], ["O", 0.4869, 0.555, 0.6854], ["O", 0.4373, 0.4574, 0.4741], ["O", 0.4843, 0.0854, 0.64], ["Hf", 0.1, 0.3111, 0.5755], ["O", 0.3784, 0.0122, 0.425], ["O", 0.381, 0.2572, 0.6848], ["O", 0.353, 0.6013, 0.5], ["O", 0.1628, 0.334, 0.3322], ["O", 0.4424, 0.4655, 0.5753], ["O", 0.115, 0.0254, 0.4153], ["O", 0.6935, 0.2027, 0.314], ["H", 0.7635, 0.1519, 0.2598], ["H", 0.0769, 0.3543, 0.2106], ["H", 0.1739, 0.0865, 0.2591], ["H", 0.734, 0.7102, 0.267], ["H", 0.8197, 0.518, 0.8893], ["H", 0.3145, 0.1574, 0.9239], ["H", 0.7553, 0.6102, 0.8122], ["H", 0.7496, 0.859, 0.8428]]}, "structure_after_r2scan": {"lattice_angstrom": [[12.271, 0.0, 0.0], [-6.135, 10.627, 0.0], [0.0, 0.0, 26.88]], "sites_fractional": [["Mo", 0.1234, 0.6009, 0.0748], ["Te", 0.7907, 0.264, 0.0081], ["Te", 0.7908, 0.2651, 0.1422], ["Mo", 0.2923, 0.932, 0.0752], ["Te", 0.9571, 0.5982, 0.0073], ["Te", 0.957, 0.5977, 0.1426], ["Mo", 0.1224, 0.0974, 0.0748], ["Te", 0.7902, 0.7636, 0.0079], ["Te", 0.7897, 0.7646, 0.1415], ["Mo", 0.2933, 0.4333, 0.0747], ["Te", 0.9573, 0.0975, 0.0073], ["Te", 0.9559, 0.0953, 0.1419], ["Mo", 0.4559, 0.7627, 0.0749], ["Te", 0.1234, 0.4316, 0.0088], ["Te", 0.1237, 0.4328, 0.1403], ["Mo", 0.4587, 0.2629, 0.0747], ["Te", 0.122, 0.9284, 0.0092], ["Te", 0.1232, 0.9306, 0.1418], ["Mo", 0.6227, 0.5982, 0.0748], ["Te", 0.2913, 0.2651, 0.0091], ["Te", 0.2926, 0.2645, 0.141], ["Mo", 0.7914, 0.9313, 0.0743], ["Te", 0.4576, 0.5986, 0.0073], ["Te", 0.4573, 0.5978, 0.1425], ["Mo", 0.6236, 0.0988, 0.0753], ["Te", 0.2909, 0.7656, 0.0078], ["Te", 0.2909, 0.7653, 0.1422], ["Mo", 0.793, 0.4322, 0.0747], ["Te", 0.4585, 0.097, 0.0079], ["Te", 0.4577, 0.0982, 0.1429], ["Mo", 0.9553, 0.7617, 0.0752], ["Te", 0.6249, 0.4314, 0.0082], ["Te", 0.6246, 0.4312, 0.1415], ["Mo", 0.9556, 0.2616, 0.0751], ["Te", 0.6233, 0.9312, 0.0084], ["Te", 0.624, 0.9308, 0.1416], ["O", 0.8384, 0.2195, 0.7945], ["O", 0.0894, 0.1384, 0.5948], ["Hf", 0.4072, 0.2755, 0.7617], ["Hf", 0.9963, 0.2303, 0.2878], ["O", 0.4836, 0.7004, 0.5897], ["O", 0.9415, 0.7604, 0.4637], ["O", 0.628, 0.4128, 0.6991], ["O", 0.2399, 0.3517, 0.6348], ["Hf", 0.8272, 0.3027, 0.3672], ["O", 0.6428, 0.115, 0.4793], ["Hf", 0.6211, 0.5601, 0.7242], ["Hf", 0.7326, 0.0565, 0.7663], ["O", 0.1991, 0.0144, 0.6412], ["O", 0.2032, 0.5173, 0.5965], ["Si", 0.9438, 0.4314, 0.4942], ["O", 0.7194, 0.2899, 0.6541], ["O", 0.4709, 0.0875, 0.5348], ["O", 0.209, 0.1194, 0.7371], ["O", 0.2321, 0.333, 0.5214], ["O", 0.2577, 0.86, 0.3548], ["O", 0.3138, 0.6782, 0.6698], ["O", 0.1825, 0.8098, 0.461], ["Si", 0.8212, 0.8208, 0.7732], ["Hf", 0.1736, 0.6827, 0.3822], ["O", 0.9585, 0.1626, 0.5304], ["Hf", 0.3052, 0.7428, 0.4864], ["O", 0.7775, 0.6576, 0.7776], ["Hf", 0.9473, 0.5456, 0.8033], ["Hf", 0.1698, 0.6547, 0.6185], ["O", 0.8016, 0.6336, 0.6738], ["O", 0.3818, 0.2162, 0.5892], ["O", 0.8961, 0.3487, 0.4433], ["O", 0.0782, 0.7244, 0.805], ["O", 0.4505, 0.1475, 0.3079], ["O", 0.6837, 0.7108, 0.4275], ["Si", 0.564, 0.1541, 0.3393], ["Si", 0.9545, 0.048, 0.5656], ["Hf", 0.5304, 0.1914, 0.4616], ["Si", 0.2591, 0.0888, 0.8507], ["O", 0.5792, 0.0383, 0.722], ["O", 0.5742, 0.3585, 0.4939], ["O", 0.3073, 0.9981, 0.8234], ["O", 0.0101, 0.3397, 0.7259], ["O", 0.0881, 0.7869, 0.607], ["O", 0.2082, 0.5815, 0.3371], ["Hf", 0.8282, 0.4814, 0.6695], ["O", 0.7435, 0.7957, 0.8262], ["O", 0.8275, 0.3884, 0.5317], ["Hf", 0.4684, 0.0282, 0.7849], ["O", 0.3119, 0.2265, 0.349], ["O", 0.6647, 0.8182, 0.5227], ["O", 0.116, 0.0141, 0.8282], ["O", 0.1789, 0.6979, 0.5448], ["O", 0.387, 0.5413, 0.3036], ["O", 0.875, 0.4897, 0.7384], ["O", 0.3151, 0.4847, 0.3974], ["Hf", 0.611, 0.5316, 0.4328], ["O", 0.838, 0.1451, 0.25], ["Hf", 0.3285, 0.0244, 0.5873], ["O", 0.7168, 0.7552, 0.621], ["O", 0.0099, 0.1028, 0.3281], ["O", 0.0597, 0.2365, 0.8017], ["O", 0.9835, 0.581, 0.4818], ["O", 0.7737, 0.5235, 0.4404], ["O", 0.9574, 0.3585, 0.3202], ["O", 0.6559, 0.4262, 0.5995], ["O", 0.331, 0.8947, 0.7431], ["Hf", 0.6629, 0.1088, 0.6492], ["Hf", 0.0533, 0.7597, 0.5301], ["O", 0.3195, 0.867, 0.6211], ["O", 0.4664, 0.8803, 0.5164], ["O", 0.1829, 0.5842, 0.4418], ["O", 0.1951, 0.9572, 0.5332], ["Hf", 0.2326, 0.4519, 0.4616], ["O", 0.5733, 0.484, 0.3638], ["Hf", 0.4075, 0.8619, 0.6806], ["O", 0.9737, 0.8812, 0.7637], ["O", 0.8529, 0.9905, 0.4512], ["O", 0.9978, 0.5463, 0.6416], ["O", 0.6675, 0.6324, 0.2597], ["O", 0.7489, 0.7842, 0.7167], ["O", 0.8115, 0.1296, 0.6947], ["O", 0.3272, 0.2282, 0.8285], ["Si", 0.084, 0.869, 0.6524], ["Hf", 0.0492, 0.0841, 0.7728], ["O", 0.3738, 0.8022, 0.4146], ["O", 0.8473, 0.9818, 0.7718], ["Si", 0.8121, 0.7682, 0.6631], ["O", 0.3518, 0.1777, 0.4786], ["O", 0.5047, 0.4547, 0.7751], ["O", 0.1187, 0.2581, 0.2346], ["O", 0.0403, 0.1545, 0.6979], ["O", 0.5767, 0.9056, 0.6534], ["O", 0.9565, 0.8784, 0.6552], ["O", 0.5102, 0.1986, 0.7691], ["O", 0.9421, 0.9268, 0.536], ["Hf", 0.2028, 0.1823, 0.6596], ["O", 0.9893, 0.6321, 0.3865], ["Si", 0.3894, 0.9248, 0.3844], ["Si", 0.5636, 0.0271, 0.526], ["O", 0.4501, 0.3428, 0.2678], ["O", 0.6031, 0.2373, 0.3929], ["Hf", 0.52, 0.6284, 0.527], ["Hf", 0.3735, 0.5453, 0.6317], ["Hf", 0.9096, 0.169, 0.4531], ["Hf", 0.808, 0.8281, 0.4788], ["Si", 0.9207, 0.6292, 0.4374], ["Hf", 0.6592, 0.8682, 0.5943], ["O", 0.8374, 0.0055, 0.6035], ["O", 0.2742, 0.0828, 0.9097], ["Hf", 0.3917, 0.326, 0.526], ["Si", 0.2684, 0.4897, 0.3409], ["O", 0.6748, 0.61, 0.5119], ["O", 0.0591, 0.4113, 0.5139], ["O", 0.0911, 0.2659, 0.4325], ["O", 0.1121, 0.8198, 0.7029], ["Hf", 0.1444, 0.1843, 0.3744], ["Si", 0.3631, 0.2091, 0.2955], ["O", 0.8161, 0.5176, 0.8503], ["Hf", 0.7404, 0.4931, 0.5364], ["O", 0.5954, 0.9964, 0.8153], ["Hf", 0.1482, 0.8823, 0.7732], ["O", 0.5178, 0.0075, 0.3542], ["O", 0.8318, 0.1568, 0.3871], ["Si", 0.9897, 0.3144, 0.7863], ["O", 0.6485, 0.0458, 0.5754], ["Si", 0.9624, 0.2291, 0.6843], ["O", 0.2485, 0.1136, 0.2595], ["O", 0.029, 0.4446, 0.8142], ["Hf", 0.5371, 0.2889, 0.6437], ["O", 0.8882, 0.6459, 0.5586], ["O", 0.9752, 0.2792, 0.6291], ["Hf", 0.5267, 0.5095, 0.2976], ["Hf", 0.2232, 0.9974, 0.4575], ["O", 0.4919, 0.5703, 0.6852], ["O", 0.4439, 0.4719, 0.4742], ["O", 0.4896, 0.1002, 0.6405], ["Hf", 0.1043, 0.3255, 0.5749], ["O", 0.3894, 0.0263, 0.426], ["O", 0.387, 0.2727, 0.6842], ["O", 0.3574, 0.6139, 0.5007], ["O", 0.1659, 0.3431, 0.3316], ["O", 0.4491, 0.4798, 0.5754], ["O", 0.1213, 0.0397, 0.4187], ["O", 0.6974, 0.2227, 0.3125], ["H", 0.7669, 0.1546, 0.2585], ["H", 0.1678, 0.3321, 0.2145], ["H", 0.2019, 0.1516, 0.2458], ["H", 0.7296, 0.7176, 0.2523], ["H", 0.7852, 0.4883, 0.8832], ["H", 0.2902, 0.1565, 0.9288], ["H", 0.7612, 0.6245, 0.8114], ["H", 0.7454, 0.8659, 0.8427]]}, "definitions": "The barrier for holes is the channel's valence edge less the insulator's, and that for electrons is the insulator's conduction edge less the channel's. By our own rule, the glass's valence edge passes over one filled level for every 20 anions, which in oxides usually puts it 0.2 to 0.7 eV under the highest, and with nitrogen can put it further. Its conduction edge passes over up to as many empty levels that are spread over fewer than ten atoms.", "run_times": ["r²SCAN and HSE06 on the channel in our DFT code, 2 runs (3 to 12 atoms): 17 to 235 s each on 16 vCPUs (AMD EPYC, Intel Xeon).", "melt, quench and vibrations of the glass with PET-MAD, 6 runs (102 atoms): 1,969 to 2,621 s each on 4 vCPUs (AMD EPYC).", "r²SCAN relaxation of the glass in our DFT code, 6 runs (102 atoms): 174 to 953 s each on 16 vCPUs (AMD EPYC, Intel Xeon).", "levels of the glass in our DFT code, once with HSE06 and twice with dielectric-dependent PBE0, 6 runs (102 atoms): 341 to 704 s each on 16 vCPUs (AMD EPYC, Intel Xeon).", "melt and quench of the film with PET-MAD, 16 runs (153 atoms): 991 to 2,753 s each on 4 vCPUs (AMD EPYC, Intel Xeon).", "relaxation of the sheet on the film with PET-MAD and D3, 16 runs (189 atoms): 344 to 737 s each on 4 vCPUs (AMD EPYC, Intel Xeon).", "r²SCAN+rVV10 relaxation of the stack in our DFT code, 16 runs (189 atoms): 135 to 258 s each on 16 vCPUs (AMD EPYC, Intel Xeon)."]}